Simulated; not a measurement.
{"formula": "NaNdTiO4", "space_group": "P4/nmm", "property": "dielectric response", "method": {"name": "r²SCAN perturbation theory, at 0 K", "program": "our DFT code", "known_error": "In our tests against measurements, in r²SCAN, electronic permittivities under 5, in transition metals' compounds, were typically 10% off (4 crystals), and static ones from 20 to 40 were 16% off (20, mostly measured at room temperature); in oxides with 4f in the core, three electronic ones were within 7% and four static ones under 30 were 1 to 22% off."}, "notes": ["The indices and the reflectance, at normal incidence, hold well below the gap and above the vibrations, and the polarisability is by Clausius and Mossotti's relation. A single permittivity is a mean over directions, and the single index and the reflectance follow from the mean electronic permittivity. The principal indices are listed lowest first, and the birefringence is their spread.", "Tensors have x along a and y in the plane of a and b, and a Born tensor is that of the atom at its site's listed position, with a row for each direction of the field. An element's sites are numbered in the structure's order.", "The listed frequencies are harmonic, at Γ and transverse, with each degenerate set given once. Stability away from Γ wasn't calculated.", "The remaining notes are on the crystal's structure and ground state.", "Nd is calculated as trivalent, with its 4f electrons held in the core, so their moment and levels are left out. Its PAW file is pslibrary's, regenerated with an added f projector that was set by agreement with VASP.", "The gap in r²SCAN is usually too narrow, but the 4f levels that are left out, above all Pr's and Tb's, can really lie inside a wide gap, and make the real one narrower still."], "values": {"static_permittivity": 22.9, "electronic_permittivity": 4.18, "ionic_permittivity": 18.7, "refractive_index": 2.04, "principal_refractive_indices": [1.98, 2.076, 2.076], "birefringence": 0.096, "reflectance_below_the_gap": 0.118, "electronic_polarisability_Å3_per_formula_unit": 11.1, "static_permittivity_tensor": [[29.1, 0, 0], [0, 29.1, 0], [0, 0, 10.6]], "electronic_permittivity_tensor": [[4.31, 0, 0], [0, 4.31, 0], [0, 0, 3.92]], "born_charges_e": [{"site": "Na", "mean": 1.22, "tensor": [[1.07, 0, 0], [0, 1.07, 0], [0, 0, 1.52]]}, {"site": "Nd", "mean": 3.59, "tensor": [[3.66, 0, 0], [0, 3.66, 0], [0, 0, 3.45]]}, {"site": "Ti", "mean": 4.94, "tensor": [[5.47, 0, 0], [0, 5.47, 0], [0, 0, 3.89]]}, {"site": "O1", "mean": -2.42, "tensor": [[-2.44, 0, 0], [0, -2.44, 0], [0, 0, -2.38]]}, {"site": "O2", "mean": -1.96, "tensor": [[-1.18, 0, 0], [0, -1.18, 0], [0, 0, -3.53]]}, {"site": "O3", "mean": -2.68, "tensor": [[-2.03, 0, 0], [0, -4.55, 0], [0, 0, -1.47]]}], "infrared_active_frequencies_cm-1": [84, 133, 151, 176, 227, 248, 328, 467, 540, 629, 831], "permittivity_that_each_adds": [2.14, 6.59, 0.53, 2.57, 0.82, 0.02, 4.36, 0.66, 0.02, 0.83, 0.2], "other_optical_frequencies_cm-1": [65, 116, 145, 145, 220, 237, 244, 278, 307, 308, 331, 440, 531, 629, 905], "highest_polar_longitudinal_frequency_cm-1": 913}, "structure": {"origin_choice": 2, "cell": {"a": 3.722, "c": 13.024}, "sites": [["Na", "2c", 0.25, 0.25, 0.0825], ["Nd", "2c", 0.25, 0.25, 0.3912], ["Ti", "2c", 0.25, 0.25, 0.773], ["O", "2c", 0.25, 0.25, 0.5704], ["O", "2c", 0.25, 0.25, 0.9071], ["O", "4f", 0.75, 0.25, 0.2645]], "relaxed_in": "r²SCAN", "starting_structure": "a calculated one from the Materials Project"}, "ground_state": {"method": "r²SCAN", "program": "our DFT code", "energy_above_hull_meV_per_atom": 0, "magnetic_order_without_4f_moments": "none"}, "notes_on_the_results": {"notes": ["Of the 18.7 that the ions add to the mean permittivity, 6.59 comes from the vibration at 133 cm⁻¹ (kinetic energy 51% O, 27% Nd and 15% Ti), 4.36 from that at 328 cm⁻¹ (69% O and 29% Ti) and 2.57 from that at 176 cm⁻¹ (90% O). The lowest vibration that adds 0.1 or more is at 84 cm⁻¹ (83% Na and 15% Nd), and adds 2.14. The polar vibrations' mean frequency, weighted by what each adds and taken over inverse squares, is 149 cm⁻¹.", "The lowest optical vibration's kinetic energy is 73% Nd, 14% O and 12% Ti, and the highest one's 74% O and 26% Ti.", "The structure's symmetry forbids piezoelectricity."]}, "run_times": {"this_property": ["Our DFT code, r²SCAN DFPT Γ-point phonons, permittivity and Born charges with their ground state (14 atoms, 50 k-points, 144-point k-mesh for the field's response in a reduced basis, 288-point k-mesh for the sum of the electric susceptibility): 3.0 min on 16 vCPUs (AMD EPYC)."]}}